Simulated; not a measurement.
{"formula": "Mg5In3", "space_group": "Fmmm", "property": "surface energy and work function", "of": {"face": "(0 0 1)", "terminations": ["MgIn, with 2 Mg at 1.61 Å beneath it as cut", "2 Mg, with In at 1.49 Å beneath it as cut"]}, "method": {"name": "r²SCAN on a slab", "program": "dft", "known_error": "In our r²SCAN tests, work functions were 0.2 eV too low on average and up to 0.7 (37 faces of 16 crystals), and five elements' mean surface energies within 21% of measurement; compounds' are untested."}, "notes": ["The surface stress is rough: in our test on one face of a metal, it went from 0.8 to 1.9 N/m with the mesh and the thickness.", "The cut breaks 21.3 Mg–Mg (3.16 to 3.22 Å), 17.8 Mg–In (3.10 to 3.16 Å) and 3.6 In–In (3.31 Å) bonds per nm², for the two new faces together.", "The slab's two sides differ, so its energy and stress are their means, and any pair of numbers is in the order of the terminations.", "The slab is bare and stoichiometric. A learned potential (PET-OMat) chose its cut and starting positions, from which r²SCAN relaxed it, with its middle held. A reconstruction may have been missed, and no other thickness was tried."], "caution": "The crystal's structure or ground state is in some doubt; see the notes after the results.", "structure": {"cell": {"a": 6.392, "b": 8.803, "c": 12.814}, "sites": [["Mg", "4a", 0, 0, 0], ["Mg", "16j", 0.25, 0.25, 0.1255], ["In", "4b", 0, 0, 0.5], ["In", "8i", 0, 0, 0.2416]], "relaxed_in": "r²SCAN", "starting_structure": "a calculated one from the Alexandria database", "slab": {"atoms": 16, "thickness_A": 12.8, "surface_cell": {"a": 5.44, "b": 5.44, "gamma": 108.0}}}, "values": {"mean_surface_energy_J_per_m2": 0.71, "work_function_eV": [3.6, 3.55], "mean_tensile_surface_stress_averaged_over_directions_N_per_m": 0.8, "outer_atoms_move_out_from_slab_middle_A": [{"In": -0.12, "Mg": -0.01}, {"Mg": -0.07}]}, "ground_state": {"method": "r²SCAN", "program": "dft", "energy_above_hull_meV_per_atom": 10, "magnetic_order": "none"}, "notes_on_the_results": {"notes": ["Another cut of this face gives 0.64 J/m².", "The remaining notes are on the crystal's structure and ground state.", "Learned potentials relaxed some other structures of this formula and put them higher, and DFT didn't calculate them, so one may still be lower."]}, "run_times": {"this_property": ["The learned potential PET-OMat, first guess at the structure, which DFT may not use (8 atoms): 12 s on 4 vCPUs (AMD EPYC).", "The learned potential PET-OMat, screening and relaxations of candidate slabs, 3 runs (at most 112 atoms): from 31 s (1 face) to 2.0 min (12 faces) on 16 vCPUs (Intel Xeon), summing to 3.0 min.", "r²SCAN relaxation in a fixed cell, 6 runs (cell with vacuum): from 20 s (16 atoms, 49 k-points, 3 steps) to 1.8 min (48 atoms, 24 k-points, 5 steps) on 16 vCPUs, summing to 5.7 min.", "r²SCAN single point, 11 runs: from 11 s (8 atoms, 1,100 k-points) to 1.9 min (48 atoms, 40 k-points, cell with vacuum) on 16 vCPUs (AMD EPYC), summing to 7.5 min.", "Together these used 4.3 vCPU-hours.", "These runs were for 6 cuts of its faces together."]}}